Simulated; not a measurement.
{"formula": "Mg2Rh5ZnAs2", "space_group": "P4/mbm", "property": "electric field gradients and quadrupole couplings", "method": {"name": "r²SCAN", "program": "dft", "known_error": "In our tests on 74 crystals, 83 quadrupole couplings of various elements lay typically 10% from the measured ones, and within 25% four times in five, though small ones can be far off."}, "notes": ["The gradients are for atoms at rest. Vzz is the tensor's principal value of largest size. A coupling is the size of eQVzz/h, for the isotope's tabulated quadrupole moment Q (Stone, IAEA, INDC(NDS)-0833, 2021). A site's number counts its element's sites in the structure's order."], "caution": "Some of these results are doubtful; see the notes after them.", "structure": {"cell": {"a": 9.398, "c": 3.442}, "sites": [["Mg", "4g", 0.1696, 0.6696, 0], ["Rh", "2c", 0, 0.5, 0.5], ["Rh", "8j", 0.072, 0.2019, 0.5], ["Zn", "2a", 0, 0, 0], ["As", "4g", 0.368, 0.868, 0]], "relaxed_in": "r²SCAN", "starting_structure": "a calculated one from the Alexandria database"}, "values": {"sites": {"Mg": {"Vzz_1e21_V_per_m2": 0.75, "asymmetry": 0.06, "isotope": "25Mg", "quadrupole_coupling_size_MHz": 3.6, "highest_NQR_line_MHz": 1.08}, "Rh1": {"Vzz_1e21_V_per_m2": 3.51, "asymmetry": 0.76}, "Rh2": {"Vzz_1e21_V_per_m2": 6.58, "asymmetry": 0.68}, "Zn": {"Vzz_1e21_V_per_m2": -0.75, "asymmetry": 0.0, "isotope": "67Zn", "quadrupole_coupling_size_MHz": 2.21, "highest_NQR_line_MHz": 0.663}, "As": {"Vzz_1e21_V_per_m2": -5.89, "asymmetry": 0.14, "Vzz_axis": "along c", "isotope": "75As", "quadrupole_coupling_size_MHz": 44.3, "highest_NQR_line_MHz": 22.2}}}, "ground_state": {"method": "r²SCAN", "program": "dft", "energy_above_hull_meV_per_atom": 79, "magnetic_order": "none"}, "notes_on_the_results": {"notes": ["By Löwdin's projections, As's p orbital along the axis of Vzz holds 1.19 electrons, and the two across it 1.24 each on average. These counts move charge from anions to cations, so they compare only between sites with like neighbours, and to about 0.03 electron. In our tests an imbalance of under 0.2 electron followed the gradient poorly.", "At Mg, Rh1, Rh2 and Zn, a coarser mesh of k-points may change the gradient by up to a quarter, or by 0.04 × 10²¹ V/m² where it is small."]}, "run_times": {"this_property": ["r²SCAN single point with electric field gradients, 2 runs (20 atoms): 30 s (600 k-points) and 32 s (288 k-points) on 16 vCPUs (Intel Xeon).", "r²SCAN single point (20 atoms, 288 k-points): 46 s on 16 vCPUs (Intel Xeon).", "Together these used 29 vCPU-minutes."]}}